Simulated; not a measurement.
{"step": "CH2C* → CH2* + C*", "face": "CoSi₂(110)", "about": "Part of a network of reactions for the thermal atomic layer deposition of CoSi2 on itself. The slab was cut from the crystal at rev-vdW-DF2's lattice (a = 5.349 Å), and is 7.6 Å thick, with its lowest 60% of atoms held and Co and Si outermost. In rev-vdW-DF2 its surface energy is 16% above that of the lowest face that was tried, (111), at chemical potentials midway between those of the film's equilibria with its two neighbouring solids. In rev-vdW-DF2's tests of this slab with Cl, CO and an adatom, a finer k-mesh than the energies' moved an energy of adsorption by up to 0.03 eV (1.8%), a wider cell (where the site was the same) by 0.02 eV (1.3%), and more held layers by 0.03 eV (1.8%), where the percentages are of those energies' mean size.", "method": "Plane-wave PAW DFT in our DFT code. rev-vdW-DF2 made the structures and vibrations, from starts that learned potentials proposed, and r²SCAN+rVV10, optB88-vdW and RPBE are single points on those structures. optB88-vdW is close kin to rev-vdW-DF2, so their agreement shows little, and RPBE has no dispersion, so it binds large fragments too weakly. A star marks what is adsorbed. Each fragment is alone in its cell on a clean face, where a film that grows is crowded and rough. Energies are electronic, with no zero-point energy unless they say so. The slab is Co30Si60, with its lowest 54 atoms held, in a cell of 1.21 nm² by 22.5 Å, with a dipole correction. Its k-mesh is 2×2 shifted for structures and 3×3 shifted for energies, which are extrapolated from a Gaussian smearing of 0.2 eV. Each energy had a search for lower electronic states. rev-vdW-DF2's also tested for a magnet, and the other methods have spin only where it found one. Wavenumbers are with the slab held still, so by the reduced mass the stretch of a bond to one of its atoms is too low, by up to about half where that atom is much the lighter. Reactants and products are each at their lowest found, and apart, from runs that aren't among those timed here. Atoms count as bonded within 1.22 times the sum of their covalent radii plus 0.1 Å, and hollows of different stacking aren't told apart.", "search": "The learned potential PET-MAD began 18 scans and 40 guesses with the bonds half made, and refined the lowest, which it also tried at 24 other places. Another learned potential climbed from 32 copies of the lowest tops. DFT tried 4 of the lowest paths, and a lower one may exist. Moves between sites and conformers are taken to be faster than the step. One calculator jumped between all these structures, which is the likely cause of any warning on its trajectory's energy.", "known_errors": ["Against 15 barriers of small molecules on Ru, Rh, Ir and NiAl, derived from measurements (three are those of functionals that match molecular beams, one of them RPBE), the mean absolute error was 0.41 eV (46% of the mean size) in rev-vdW-DF2, 0.50 (55%) in r²SCAN+rVV10, 0.35 (39%) in optB88-vdW and 0.16 (18%) in RPBE. On average rev-vdW-DF2 put the 7 from the gas 0.56 eV (77%) too low, the 5 splittings on the surface 0.29 eV (31%) too low and the 3 recombinations 0.28 eV (22%) too high. In rev-vdW-DF2, 29 differences between them of over 0.2 eV (0.87 on average) were 58% off, and 86% had the right sign. So rev-vdW-DF2 missed our pass mark (0.2 eV and 25%, with differences under 50% off and 85% right in sign). RPBE met it. Trends between faces are barely tested. No measured case had a halogen, a precursor or a large ligand, or was on Mo or a silicide.", "A random 162 steps were searched again on PET-MAD alone, about three times as hard and from another seed. In rev-vdW-DF2 its top was over 0.1 eV lower (about 14% of a typical barrier) in 24, and that much higher in 11. Only 10 of the lower ones were converged saddles that lead to the products, and those were at most 0.5 eV lower.", "As a test of the program alone, VASP made r²SCAN+rVV10 single points on the same structures for 1099 steps of smaller fragments without spin. Its barriers differed from our DFT code's by a mean 0.004 eV (0.6% of their mean size), and by at most 0.03."], "outcome": "The top is a saddle that was converged on DFT's forces, with a negative curvature along its mode. DFT relaxations from its two sides gave the structures before and after it. Those could stop at 0.05 eV/Å, so either may be a shelf and no true minimum.", "top_above_the_reactants_eV": {"rev-vdW-DF2": 1.52, "r²SCAN+rVV10": 1.51, "optB88-vdW": 1.55, "RPBE": 1.59, "range": "0.08 eV, 5% of their mean size (0.04 eV without RPBE)"}, "reaction_energy_eV": {"rev-vdW-DF2": 0.15, "r²SCAN+rVV10": -0.13, "optB88-vdW": 0.23, "RPBE": 0.16, "range": "0.36 eV, 215% of their mean size (0.36 eV without RPBE)", "signs": "differ"}, "rates": {"about": "By transition-state theory, at kT/h over the highest in free energy of the top and the two sides, with no tunnelling, diffusion or count of equivalent paths. Where two fragments meet, a constant is per site, and is to be multiplied by both coverages. The adsorbate's atoms vibrate harmonically on a rigid slab, with imaginary modes and those under 50 cm⁻¹ raised to that, which understates the entropy of what is loosely bound.", "°C": [200, 300, 400], "forward": {"rev-vdW-DF2_zero_point_change_to_the_top_eV": -0.07, "rev-vdW-DF2_prefactor_over_the_top_at_300_°C_per_s": "7.1e+12", "log10_rate_constant_per_s": {"rev-vdW-DF2": [-2.7, 0.1, 2.0], "r²SCAN+rVV10": [-2.5, 0.2, 2.1], "optB88-vdW": [-3.0, -0.2, 1.8], "RPBE": [-3.5, -0.6, 1.5], "range": [1.0, 0.8, 0.6], "range_without_RPBE": [0.5, 0.4, 0.3]}}, "backward": {"rev-vdW-DF2_zero_point_change_to_the_top_eV": -0.02, "rev-vdW-DF2_prefactor_over_the_top_at_300_°C_per_s": "8.0e+12", "log10_rate_constant_per_s": {"rev-vdW-DF2": [-1.5, 1.1, 2.9], "r²SCAN+rVV10": [-4.4, -1.3, 0.8], "optB88-vdW": [-1.0, 1.5, 3.2], "RPBE": [-2.1, 0.5, 2.4], "range": [3.4, 2.8, 2.4], "range_without_RPBE": [3.4, 2.8, 2.4]}}}, "in_rev-vdW-DF2": {"apart": {"CH2C*": "C to 1 Co and 2 Si; C to 1 Co", "CH2*": "C to 2 Si", "C*": "C to 2 Co and 2 Si"}, "along_the_path": {"before": {"eV_against_the_top_on_the_structures_mesh": -1.53, "parting_C1–C2_Å": 1.41, "bonded": "C to 1 Co and 2 Si; C to 1 Co"}, "top": {"eV_against_the_top_on_the_structures_mesh": 0.0, "parting_C1–C2_Å": 2.04, "bonded": "C to 1 Co and 2 Si; C to 1 Co and 1 Si"}, "after": {"eV_against_the_top_on_the_structures_mesh": -0.88, "parting_C1–C2_Å": 3.11, "bonded": "C to 2 Co and 2 Si; C to 1 Co and 1 Si"}}, "at_the_top": {"bonds_to_the_slab_Å": {"C1–Co(s)": [1.76], "C1–Si(s)": [1.85, 1.99], "C2–Si(s)": [1.94], "C2–Co(s)": [2.06]}, "own_bonds_Å": {"C2–H3": 1.1, "C2–H4": 1.09}, "bader_charge_e": -2.07, "bader_charges_e": {"C1": -1.46, "C2": -0.72, "H3": 0.05, "H4": 0.06}, "work_function_eV": {"clean": 5.09, "with_it": 4.92}, "d_band_centre_of_the_bonded_atoms_when_clean_eV": -1.17, "largest_move_of_a_slab_atom_Å": 0.68, "wavenumbers_cm-1": "271i 203 333 425 537 695 746 887 933 1344 2984 3073", "structure_Å": "C1 0.00 0.00 0.84; C2 0.15 1.97 1.36; H3 1.23 1.86 1.50; H4 -0.38 2.04 2.31; Co(s) -0.95 1.10 -0.15; Si(s) 1.57 -0.77 0.21; Si(s) -1.20 -1.44 0.16; Si(s) -0.28 3.31 0.03"}}, "run_times": ["a search for a fragment's poses with the learned potential PET-MAD (94 atoms): 275 s on 16 vCPUs (AMD EPYC).", "a search for a step's saddles with the learned potential PET-MAD (94 atoms): 1,580 s on 16 vCPUs (AMD EPYC).", "rev-vdW-DF2 search for a saddle and its ends in our DFT code, with the learned potential PET-MAD choosing the steps, 2 runs (94 atoms): 725 to 1,914 s each on 16 vCPUs (AMD EPYC, Intel Xeon).", "rev-vdW-DF2 relaxation of a slab in our DFT code (90 atoms): 25 s on 16 vCPUs (AMD EPYC).", "rev-vdW-DF2 single point on a slab in our DFT code, with a search for lower electronic states, 3 runs (90 to 94 atoms): 28 to 327 s each on 16 vCPUs (AMD EPYC, Intel Xeon).", "r²SCAN+rVV10 single point on a slab in our DFT code, with a search for lower electronic states, 2 runs (90 to 94 atoms): 234 to 281 s each on 16 vCPUs (Intel Xeon).", "optB88-vdW single point on a slab in our DFT code, with a search for lower electronic states, 2 runs (90 to 94 atoms): 46 to 74 s each on 16 vCPUs (Intel Xeon).", "RPBE single point on a slab in our DFT code, with a search for lower electronic states, 2 runs (90 to 94 atoms): 47 to 50 s each on 16 vCPUs (Intel Xeon).", "searches for saddles and their ends with a learned potential, and not DFT (94 atoms): 20 s on one shared H100.", "rev-vdW-DF2 force constants of an adsorbate by finite differences in our DFT code (94 atoms): 398 s on 16 vCPUs (AMD EPYC)."]}